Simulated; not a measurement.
{"formula": "C20H22Cl2CuN2O2", "space_group": "P-1", "property": "relaxed structure and formation energy", "method": {"name": "r²SCAN+rVV10", "program": "dft", "known_error": "On molecular and organic crystals with hydrogen in our tests, none with a Hubbard U, it put 14 formation energies 0.1 eV per atom below their measured enthalpies, and made volumes 5% too small, on average. Its competing phases and elements may have used any of our builds. Put on one zero, their energies agreed within 0.13 meV per atom in nine of ten, but about one magnetic run in fifty ended in another state."}, "notes": ["The hull is built from a list of measured and predicted phases of these elements, in the same method. Most of those were relaxed by a learned potential and then loosely by DFT, which in a few left the potential's cell as it was.", "In our tests the cohesive energies of 22 transition metals missed by 0.4 eV per atom on average, and a compound carries its elements' errors in proportion.", "The formation energy leaves out zero-point energy, which matters with so much hydrogen.", "The cohesive energy is relative to free atoms, and not to free molecules.", "An organic compound can lie far above the hull and still keep, since its bonds change only over high barriers.", "The groups are judged by their atoms' distances, and leave out bonds to metals.", "A label such as H1 counts that element's sites, in the structure's order.", "The formation energy is relative to N₂ molecules, H₂ molecules, fcc Cu, graphite, O₂ molecules and Cl₂ molecules.", "Our list of phases has no other structure of this formula, so none was compared.", "r²SCAN binds monovalent Cu in oxides too weakly against divalent Cu and the metal, by about 0.1 eV for each Cu atom in our test against measurement. So it makes Cu₂O unstable against CuO and Cu, though the real one is stable.", "Without a U, the gap in r²SCAN+rVV10 of a compound with moments on an open d shell can be several times too narrow.", "r²SCAN+rVV10 can choose the wrong magnetic order, or give one to a crystal that really has none."], "caution": "Some of these results are doubtful; see the notes after them.", "structure": {"cell": {"a": 7.01, "b": 8.431, "c": 8.95, "alpha": 63.59, "beta": 81.7, "gamma": 73.41}, "sites": [["N", "2i", 0.2285, 0.8391, 0.1546], ["H", "2i", 0.0091, 0.5355, 0.6146], ["H", "2i", 0.1049, 0.5316, 0.8702], ["H", "2i", 0.2459, 0.6201, 0.1045], ["H", "2i", 0.3359, 0.9103, 0.5336], ["H", "2i", 0.3595, 0.4883, 0.4023], ["H", "2i", 0.377, 0.7665, 0.3658], ["H", "2i", 0.4046, 0.2037, 0.982], ["H", "2i", 0.4181, 0.8309, 0.8769], ["H", "2i", 0.4117, 0.3852, 0.0282], ["H", "2i", 0.4161, 0.4422, 0.6781], ["H", "2i", 0.4795, 0.5995, 0.729], ["Cu", "1a", 0, 0, 0], ["C", "2i", 0.0111, 0.6547, 0.7807], ["C", "2i", 0.0436, 0.3433, 0.3622], ["C", "2i", 0.0541, 0.1897, 0.1846], ["C", "2i", 0.168, 0.1855, 0.4754], ["C", "2i", 0.1822, 0.0312, 0.3016], ["C", "2i", 0.2382, 0.032, 0.4457], ["C", "2i", 0.2667, 0.8699, 0.2745], ["C", "2i", 0.3505, 0.6727, 0.1377], ["C", "2i", 0.4593, 0.5227, 0.2933], ["C", "2i", 0.4963, 0.7326, 0.9917], ["O", "2i", 0.0005, 0.8014, 0.9518], ["Cl", "2i", 0.2314, 0.183, 0.6583]], "relaxed_in": "r²SCAN+rVV10", "before_relaxation": {"source": "a measured one from the Crystallography Open Database", "space_group": "P-1", "cell": {"a": 7.294, "b": 8.648, "c": 8.994, "alpha": 64.4, "beta": 82.02, "gamma": 73}, "sites": [["N", "2i", 0.2259, 0.8446, 0.1517], ["H", "2i", 0.0074, 0.5585, 0.6177], ["H", "2i", 0.0979, 0.5593, 0.8549], ["H", "2i", 0.2676, 0.6357, 0.097], ["H", "2i", 0.3182, 0.9373, 0.5155], ["H", "2i", 0.3564, 0.4966, 0.3707], ["H", "2i", 0.3621, 0.7891, 0.3435], ["H", "2i", 0.4254, 0.212, 0.9746], ["H", "2i", 0.4258, 0.8293, 0.8968], ["H", "2i", 0.4344, 0.3583, 0.0273], ["H", "2i", 0.4687, 0.4229, 0.6752], ["H", "2i", 0.4774, 0.563, 0.7366], ["Cu", "1a", 0, 0, 0], ["C", "2i", 0.0149, 0.6637, 0.7792], ["C", "2i", 0.0387, 0.3374, 0.3605], ["C", "2i", 0.0512, 0.1863, 0.1841], ["C", "2i", 0.1618, 0.1871, 0.4705], ["C", "2i", 0.1782, 0.0349, 0.298], ["C", "2i", 0.2328, 0.0385, 0.4395], ["C", "2i", 0.2653, 0.8777, 0.2677], ["C", "2i", 0.3483, 0.6823, 0.1326], ["C", "2i", 0.4484, 0.5345, 0.2872], ["C", "2i", 0.4927, 0.7397, 0.9945], ["O", "2i", 0.0043, 0.8077, 0.9503], ["Cl", "2i", 0.226, 0.1884, 0.6506]]}}, "values": {"formation_energy_eV_per_atom": -0.142, "energy_above_hull_meV_per_atom": 227, "cohesive_energy_eV_per_atom": 4.79, "band_gap_eV": 1.56, "gap_is_direct": false, "least_direct_gap_eV": 1.65, "density_g_per_cm3": 1.67, "volume_Å3_per_atom": 9.26, "magnetic_order": "ferromagnetic", "kind_of_order_is_decided_in_this_method": false, "net_moment_μB_per_formula_unit": 1.0, "covalent_groups_of_non_metals_per_formula_unit": {"C10H11ClNO": 2}, "dimensions_of_bonding": 0, "is_polar": false, "nearest_neighbours_Å": {"H–C": 1.08, "N–C": 1.29, "C–O": 1.3, "C–C": 1.37, "C–Cl": 1.75, "Cu–O": 1.9}, "neighbours": {"N": "2 C at 1.29 and 1.48 Å (118° apart) and 1 Cu at 2.01 Å", "H1, H2, H3, H4, H5, H6, H7, H8, H9, H10 and H11": "1 C at 1.08 to 1.09 Å", "Cu": "2 O at 1.90 Å and 2 N at 2.01 Å [CuO₂N₂ square]", "C1, C2 and C6": "1 H at 1.08 Å and 2 C at 1.37 to 1.42 Å (C–C–C 120 to 122°)", "C3": "1 O at 1.30 Å and 2 C at 1.42 Å", "C4": "2 C at 1.37 and 1.40 Å (121° apart) and 1 Cl at 1.75 Å", "C5": "3 C (1 at 1.41, 1 at 1.42 and 1 at 1.43 Å)", "C7": "1 H at 1.09 Å, 1 N at 1.29 Å and 1 C at 1.43 Å (N–C–C 127°)", "C8": "1 H at 1.09 Å, 1 N at 1.48 Å and 2 C at 1.52 and 1.53 Å", "C9 and C10": "3 H at 1.09 Å and 1 C at 1.52 to 1.53 Å", "O": "1 C at 1.30 Å and 1 Cu at 1.90 Å (C–O–Cu 127°)", "Cl": "1 C at 1.75 Å"}, "lowest_mixture_of_other_formulas": [{"formula": "C", "share_of_atoms": 0.357}, {"formula": "CH4", "space_group": "I-43m", "share_of_atoms": 0.255, "formation_energy_eV_per_atom": -0.258, "structure_is_from": "the Materials Project"}, {"formula": "NH4Cl", "space_group": "P-43m", "share_of_atoms": 0.245, "formation_energy_eV_per_atom": -0.706, "structure_is_from": "the Materials Project"}, {"formula": "H2O", "space_group": "R-3", "share_of_atoms": 0.122, "formation_energy_eV_per_atom": -1.067, "structure_is_from": "the Materials Project"}, {"formula": "Cu", "share_of_atoms": 0.02}], "energy_above_that_mixture_meV_per_atom": 227}, "measured": ["Measured at 297 K: a = 7.294 Å, b = 8.648 Å, c = 8.994 Å, α = 64.40°, β = 82.02° and γ = 73.00° (Akitsu and Einaga, Acta Crystallographica E, 2004; COD 2203440). The relaxed volume is 7.2% smaller. In the measured cell, the relaxed fractional coordinates put every atom but H within 0.11 Å of its measured place, and every H within 0.38 Å. A measured place of H is often rough, above all where it was found with X-rays, which hardly see H and put it too near the atom that it is bonded to."], "notes_on_the_results": {"notes": ["DFT reaches this structure both by itself and after a learned potential has taken the relaxation's first steps. No distortion of lower symmetry was looked for, except any that an order of spins or orbitals brings, so the crystal may be unstable against one.", "Another state ties with parallel spins, which are shown by convention.", "Its volume ends 7% smaller than in the measured structure from which it began. The calculation leaves out thermal and zero-point expansion.", "The strongest bonds, judged by their lengths, form separate CuC₂₀O₂N₂H₂₂Cl₂ groups, and the shortest contact between those is H–H at 2.32 Å. Between atoms other than H it is Cu–Cl at 3.19 Å.", "The magnetic order is undecided, since the lowest states are too close to rank with confidence. The spins lie 7.0 Å or more apart and hardly couple, so they would be paramagnetic at all but the lowest temperatures.", "The gap depends on the order: in r²SCAN+rVV10 and on the same k-points, another state, with opposed spins and no net moment, has a gap that is 0.07 eV wider.", "The band gap runs from the top of the valence bands at Γ in the majority spin to the bottom of the conduction bands at the zone-boundary point k = (0, 0.5, 0) in the other. The least direct gap within one spin lies at a point near k = (0.17, −0.23, 0.04). Here k is in the reciprocal axes of the conventional cell."]}, "run_times": {"relaxation_and_ground_state": ["The learned potential PET-MAD, first guess at the structure, which DFT may not use (49 atoms): 40 s on 4 vCPUs (AMD EPYC).", "r²SCAN+rVV10 single point, 17 runs: from 8 s to 25 s (both of those: 98 atoms, 12 k-points, spin-polarised, light settings) on 16 vCPUs, summing to 4.6 min.", "r²SCAN+rVV10 relaxation, 4 runs (spin-polarised): from 38 s (49 atoms, 18 k-points, 11 steps) to 1.9 min (98 atoms, 48 k-points, 2 steps) on 16 vCPUs (Intel Xeon), summing to 4.8 min.", "r²SCAN+rVV10 single point with band energies, 3 runs (49 atoms, 96 k-points, spin-polarised): from 60 s (bands at 54 k-points) to 91 s (bands at 92 k-points) on 16 vCPUs (Intel Xeon), summing to 3.8 min.", "Together these used 3.5 vCPU-hours."]}}